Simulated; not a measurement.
{"formula": "Ba2AgGa2", "space_group": "C2/m", "property": "Bader charges", "method": {"name": "r²SCAN, with Bader's analysis of the density", "program": "our DFT code", "known_error": "In our tests on over 100 crystals, our DFT code's and VASP's mean charges of an element differed by 0.01 e in the median, and by about 0.3 e at most, in perchlorates, where our DFT code's match a calculation with all the electrons."}, "notes": ["Sites are numbered by element in the order of the structure's list, and are given only where an element's atoms differ by 0.05 e or more.", "A Bader charge is not an oxidation state: in a salt it's usually smaller, and in an alloy it also counts how the atoms share the space.", "Our own script averages the atoms' charges, and gives any maximum of the density on a bond between two like atoms of a non-metal or metalloid to those atoms.", "Electrons between the atoms, as in an electride, count as an atom's unless the density has a maximum there."], "values": {"mean_charges_e": {"Ba": 1.18, "Ag": -0.7, "Ga": -0.83}, "charges_of_unlike_sites_e": {"Ba1": 1.12, "Ba2": 1.24, "Ga1": -0.65, "Ga2": -1.01}, "mean_basin_volumes_Å3": {"Ba": 31.4, "Ag": 30.0, "Ga": 33.0}}, "structure": {"cell": {"a": 11.967, "b": 4.947, "c": 11.888, "beta": 115.52}, "sites": [["Ba", "4i", 0.1012, 0, 0.3862], ["Ba", "4i", 0.2903, 0, 0.8484], ["Ag", "4i", 0.4279, 0, 0.1746], ["Ga", "4i", 0.0436, 0, 0.9243], ["Ga", "4i", 0.407, 0, 0.3993]], "relaxed_in": "r²SCAN", "starting_structure": "a calculated one from the Alexandria database"}, "ground_state": {"method": "r²SCAN", "program": "our DFT code", "energy_above_hull_meV_per_atom": 61, "magnetic_order": "none"}, "run_times": {"this_property": ["Our DFT code, r²SCAN single point with Bader charges (10 atoms, 288 k-points): 21 s on 16 vCPUs (AMD EPYC)."]}}